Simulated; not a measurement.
{"formula": "HgGa2Se2", "space_group": "R-3m", "property": "phonon spectrum", "method": {"name": "harmonic phonons by finite displacements in r²SCAN+rVV10", "program": "The DFT code for the forces and phonopy 4.13 for the interpolation, with our own scripts for the force constants and sums", "known_error": "In our tests of r²SCAN on insulators without moments, the highest optical frequency at Γ, without any longitudinal shift, was typically 1.3% from the measured one (91 crystals) and the entropy at 298 K 1.2% (62), with nine in ten within about 6 and 4%, but one soft polar mode was 30% too low."}, "notes": ["The force constants are from frozen waves at 4 distinct wavevectors, on a superlattice that is at least 7 Å across.", "The LO–TO splitting is from Born charges and ε∞ found by perturbation theory with r²SCAN.", "The sums over the modes are given whether or not the crystal survives to each temperature, and leave out anharmonicity and thermal expansion.", "An instability between the calculated wavevectors could be missed, as could a weak one to a uniform strain.", "The Debye temperature is that of a Debye spectrum with the same mean frequency, and can lie far from the usual one, which rests on the sound waves.", "The dispersion's lines are in the reciprocal axes of the conventional cell, and run from Γ up to the wave that doubles the primitive cell. A point with * is interpolated, which is least sure for the lowest branches, and can make a real mode imaginary. At ζ = 0 the longitudinal modes have their shift for that direction. On a superlattice under 10 Å across, a low mode with * can be off by half or more, as one was in our test of HfVGe.", "Wavevectors q are in the reciprocal axes of the conventional cell.", "The values leave out spin–orbit coupling.", "The remaining notes are on the crystal's structure and ground state.", "The gap in r²SCAN+rVV10 is typically 20 to 30% too narrow, by our tests."], "caution": "Some of these results are doubtful; see the notes after them.", "values": {"has_imaginary_modes": false, "highest_frequency_cm-1": 311, "optical_frequencies_at_gamma_cm-1": [18, 18, 40, 57, 57, 131, 208, 208, 213, 213, 241, 311], "frequencies_at_zone_boundary_cm-1": {"q = (0, 1/2, 1)": [8, 14, 33, 58, 67, 84, 93, 125, 171, 205, 212, 221, 234, 239, 304], "q = (1/2, 0, 1/2)": [12, 15, 34, 57, 67, 85, 93, 125, 170, 205, 212, 222, 233, 239, 304], "q = (0, 0, 3/2)": [13, 13, 14, 14, 28, 30, 57, 57, 130, 208, 208, 213, 213, 247, 311]}, "dispersion_cm-1": {"(ζ, 0, 0)": {"ζ = 0": [0, 0, 0, 18, 18, 40, 57, 57, 131, 208, 208, 213, 241, 243, 311], "ζ = 3/8*": [11, 14, 33, 57, 63, 78, 88, 129, 159, 205, 212, 218, 234, 242, 304], "ζ = 3/4*": [11, 14, 30, 47, 50, 76, 77, 116, 136, 206, 213, 222, 231, 244, 306], "ζ = 9/8*": [13, 14, 26, 30, 36, 52, 63, 81, 128, 208, 213, 218, 232, 241, 309], "ζ = 3/2": [8, 14, 33, 58, 67, 84, 93, 125, 171, 205, 212, 221, 234, 239, 304]}, "(ζ, ζ, 0)": {"ζ = 0": [0, 0, 0, 18, 18, 40, 57, 57, 131, 208, 208, 213, 241, 243, 311], "ζ = 1/6*": [12, 14, 31, 46, 71, 72, 89, 115, 139, 210, 213, 222, 231, 242, 305], "ζ = 1/4*": [11, 13, 34, 57, 65, 85, 117, 127, 154, 216, 216, 222, 228, 232, 302], "ζ = 1/3*": [12, 12, 34, 65, 67, 67, 137, 138, 154, 214, 220, 220, 227, 227, 301], "ζ = 1/2": [8, 14, 33, 58, 67, 84, 93, 125, 171, 205, 212, 221, 234, 239, 304]}, "(0, 0, ζ)": {"ζ = 0": [0, 0, 0, 18, 18, 40, 57, 57, 131, 208, 208, 213, 213, 246, 311], "ζ = 3/8*": [4, 4, 8, 18, 18, 40, 57, 57, 131, 208, 208, 213, 213, 247, 311], "ζ = 3/4*": [7, 7, 16, 17, 17, 38, 57, 57, 130, 208, 208, 213, 213, 247, 311], "ζ = 9/8*": [11, 11, 16, 16, 23, 34, 57, 57, 130, 208, 208, 213, 213, 247, 311], "ζ = 3/2": [13, 13, 14, 14, 28, 30, 57, 57, 130, 208, 208, 213, 213, 247, 311]}}, "density_of_states": {"bin_width_cm-1": 20, "percent_of_modes": [14, 8, 7, 11, 5, 3, 7, 3, 2, 0, 16, 14, 3, 0, 0, 7]}, "mean_frequency_cm-1": 135, "mean_frequency_by_element_cm-1": {"Hg": 20, "Ga": 175, "Se": 153}, "debye_temperature_of_the_mean_frequency_K": 259, "widest_gap_cm-1": 54, "branch_groups": [{"branches": 9, "range_cm-1": [0, 171], "kinetic_energy_percent": {"Se": 38, "Hg": 33, "Ga": 29}}, {"branches": 5, "range_cm-1": [205, 247], "kinetic_energy_percent": {"Ga": 52, "Se": 48}}, {"branches": 1, "range_cm-1": [301, 311], "kinetic_energy_percent": {"Ga": 84, "Se": 16}}], "zero_point_energy_meV_per_atom": 25.1, "vibrational_free_energy_meV_per_atom": {"50 K": 22, "100 K": 13, "200 K": -19, "298 K": -61, "600 K": -234, "1000 K": -523}, "vibrational_entropy_J_per_K_mol_atoms": {"50 K": 12.5, "100 K": 22.5, "200 K": 36.6, "298 K": 45.9, "600 K": 62.9, "1000 K": 75.5}, "isochoric_heat_capacity_J_per_K_mol_atoms": {"50 K": 11.3, "100 K": 17.7, "200 K": 22.4, "298 K": 23.7, "600 K": 24.6, "1000 K": 24.8}, "isochoric_specific_heat_at_298_K_J_per_g_K": 0.238, "mean_on_site_force_constant_N_per_m": {"Hg": 6, "Ga": 156, "Se": 133}, "rms_displacement_along_one_axis_at_298_K_Å": {"Hg": 0.405, "Ga": 0.12, "Se": 0.119}, "rms_displacement_along_one_axis_at_0_K_Å": {"Hg": 0.073, "Ga": 0.046, "Se": 0.045}, "rms_displacement_by_axis_at_298_K_Å": {"Hg": {"c": 0.192, "perpendicular to c": 0.477}, "Ga": {"c": 0.131, "perpendicular to c": 0.114}, "Se": {"c": 0.144, "perpendicular to c": 0.104}}}, "structure": {"cell": {"a": 3.74, "c": 32.624}, "sites": [["Hg", "3a", 0, 0, 0], ["Ga", "6c", 0, 0, 0.4628], ["Se", "6c", 0, 0, 0.2396]], "relaxed_in": "r²SCAN+rVV10", "starting_structure": "a calculated one from the Alexandria database"}, "ground_state": {"method": "r²SCAN+rVV10", "program": "dft", "energy_above_hull_meV_per_atom": 49, "magnetic_order": "none"}, "notes_on_the_results": {"notes": ["At 298 K the displacement of Hg is too large for harmonic theory to hold.", "The optical frequencies at Γ are without the shift of the longitudinal modes, which takes none above the highest.", "The zone's boundary is listed only where a wave doubles the cell. The softest mode there has 97% of its kinetic energy on Hg, and moves the atoms mostly perpendicular to c. Hg moves furthest.", "The displacements are rough, since they rest on long waves that slide layers, chains or molecules past one another.", "The remaining notes are on the crystal's structure and ground state.", "The crystal's relaxation began in space group C2/m with 5 atoms in the primitive cell, and ended within 0.03 Å of the higher symmetry of space group R-3m."]}, "run_times": {"this_property": ["r²SCAN+rVV10 single point, 7 runs (5 atoms, 200 k-points): 7 to 23 s each on 4 vCPUs (AMD EPYC), summing to 2.0 min.", "r²SCAN+rVV10 single point, 16 runs (10 atoms, 100 k-points): 8 to 15 s each on 16 vCPUs (AMD EPYC), summing to 3.4 min.", "r²SCAN DFPT permittivity and Born charges with their ground state (5 atoms, 189 k-points, 12×12×12 k-mesh for the density and further k-points of its own for the field's response): 64 s on 16 vCPUs (AMD EPYC).", "phonopy, phonon spectrum and thermal properties from given force constants (5 atoms): 3 s on 4 vCPUs (AMD EPYC).", "phonopy, phonon density of states from given force constants (5 atoms): 2 s on 4 vCPUs (AMD EPYC).", "phonopy, phonon dispersion from given force constants (5 atoms): 2 s on 4 vCPUs (AMD EPYC).", "Together these used 79 vCPU-minutes."]}}